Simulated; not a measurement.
{"material": "amorphous Al₇₆Hf₂₄ oxide", "family": "amorphous high-κ oxides", "design": {"base": "Al", "second": "Hf", "second_percent": 24, "third": null, "third_percent": 0, "fourth": null, "fourth_percent": 0, "nitrogen": 0}, "nominal_atomic_percent": {"Al": 29.01, "Hf": 9.16, "O": 61.83}, "method": "One cell of this glass, which learned potentials quenched from the melt and DFT then relaxed. One cell's values scatter about the glass's. Springs kept the hot anions from pairing. So fast a quench leaves more disorder than a real glass has, and the composition may really crystallise or unmix. VASP then calculated the cells in r²SCAN+rVV10 at one k-point, without spin. A cell counts as relaxed if no force is over 0.15 eV/Å. A learned potential proposes how the ions follow a strain or a field, and directions in which it slides are pinned. That can leave one cell's modulus a fifth too high. The moduli are Voigt's averages, an upper bound. Neighbours are counted within 1.32 times the cation's usual distance to its three nearest anions, and their means are over the cations. The mean bond length averages each kind of bond's median. The formation energy is from the elements' crystals and molecules, whose runs had their own cutoff and k-meshes, with no correction. The electrons' responses are plain r²SCAN's. The spectrum is of independent electrons on a finer mesh, with the empty bands raised by HSE06's shift. Tauc's line is fitted where α is 30,000 to 200,000 per cm, and no gap is given where it ends well below the cells' lowest transitions. The index is at 633 nm, from ε∞ in a finite field, with that spectrum's dispersion.", "check_against_measurements": {"summary": "Against measurements on dense films and bulk glasses of oxides and oxynitrides, this method's mean error, and its root-mean-square error in a change, were: density 1% low and 5% (45 cases); Young's modulus 18% low and 21% (29 cases); index 1% high and 3% (34 cases); dielectric constant κ 3% low and 37% (76 cases); Tauc gap 13% low and 23% (31 cases, and 1 with no value). Over amorphous materials of all sorts, they were 1% high and 2% for 50 bond lengths, and 1% high and 13% for 53 coordination numbers. No formation energy or thermal conductivity was compared.", "properties": {"density": {"bar": "met", "least_change_taken_as_resolved": "12%"}, "Young's modulus": {"bar": "missed, with an error in a change of 21% (23% among films), against a bar of 11% and 64% for predicting no change", "least_change_taken_as_resolved": "26%"}, "refractive index": {"bar": "missed, with an error in a change of 4.1% among films, against a bar of 3.5% and 19% for predicting no change", "least_change_taken_as_resolved": "7%"}, "dielectric constant κ": {"bar": "missed, with an error in a change of 37% (45% among films), against a bar of 15% and 90% for predicting no change", "least_change_taken_as_resolved": "57%"}, "Tauc gap": {"bar": "missed, with an error in a change of 23%, against a bar of 9% and 39% for predicting no change", "least_change_taken_as_resolved": "26%"}, "mean bond length": {"bar": "missed, with an error in a change of 2.7% among films, against a bar of 2% and 22% for predicting no change", "least_change_taken_as_resolved": "4%"}, "mean coordination number": {"bar": "missed, with an error in a change of 13% (15% among films), against a bar of 10% and 69% for predicting no change", "least_change_taken_as_resolved": "17%"}}}, "atoms_in_the_cell": {"Al": 28, "Hf": 9, "O": 60}, "density_g_per_cm3": 4.987, "youngs_modulus_gpa": 163.13, "mean_coordination": 4.973, "mean_bond_length_angstrom": 1.898, "formation_energy_ev_per_atom": -3.361, "static_dielectric_constant": 10.819, "refractive_index": 1.784, "tauc_gap_ev": 5.918, "bulk_modulus_gpa": 136.029, "shear_modulus_gpa": 62.736, "electronic_dielectric_constant": 3.122, "hse06_gap_between_levels_at_gamma_ev": 5.505, "failures": [], "structure_from_the_learned_potential": {"cubic_cell_side_angstrom": 10.359, "positions_angstrom": {"Al": [[8.11, 2.023, 6.201], [4.049, 5.724, 3.198], [1.4, 9.984, 3.067], [0.772, 1.955, 0.79], [0.309, 3.393, 3.106], [2.07, 4.699, 0.821], [7.764, 2.801, 0.746], [1.378, 8.915, 6.871], [2.459, 4.317, 5.475], [10.253, 6.799, 10.203], [3.553, 8.621, 9.137], [8.769, 4.993, 4.752], [8.237, 8.312, 1.849], [3.65, 4.037, 9.06], [6.548, 7.214, 4.495], [2.505, 7.632, 1.522], [0.901, 4.616, 7.948], [0.564, 9.446, 10.279], [5.428, 7.488, 1.188], [5.576, 4.443, 0.967], [8.991, 5.14, 1.379], [3.342, 0.854, 9.629], [5.794, 1.751, 9.466], [8.396, 4.476, 8.576], [0.775, 1.422, 8.305], [8.411, 10.172, 9.676], [9.484, 0.55, 2.372], [5.769, 6.195, 8.756]], "Hf": [[6.571, 3.598, 3.695], [3.571, 6.787, 6.66], [6.12, 9.544, 7.238], [4.658, 1.87, 6.579], [8.909, 7.313, 7.405], [6.136, 0.354, 1.844], [3.812, 9.255, 4.49], [8.65, 9.521, 4.931], [1.048, 1.705, 5.436]], "O": [[10.144, 9.496, 3.465], [6.229, 1.236, 7.817], [1.795, 1.899, 9.714], [10.072, 8.148, 9.022], [4.455, 10.053, 8.633], [4.943, 4.338, 2.701], [7.311, 1.059, 10.301], [9.589, 1.009, 5.906], [7.629, 9.14, 8.5], [1.462, 3.266, 1.749], [3.855, 4.231, 0.417], [5.694, 2.808, 5.275], [9.907, 5.624, 8.541], [4.096, 2.365, 8.602], [4.968, 10.184, 3.232], [4.705, 1.047, 0.435], [8.762, 4.027, 10.228], [10.017, 0.488, 9.287], [1.1, 3.701, 4.627], [3.888, 7.943, 0.432], [7.897, 0.108, 3.021], [2.718, 5.965, 2.054], [9.376, 5.954, 6.022], [1.547, 0.341, 7.118], [9.147, 9.55, 0.872], [7.429, 8.102, 6.052], [6.612, 8.761, 1.17], [5.014, 7.762, 5.387], [7.326, 4.484, 1.794], [8.189, 3.116, 7.56], [7.401, 5.95, 8.224], [6.698, 2.227, 2.212], [2.946, 2.723, 6.008], [2.271, 9.776, 9.756], [2.431, 8.178, 5.62], [3.597, 5.493, 4.865], [1.994, 4.584, 9.31], [9.547, 4.763, 3.097], [7.885, 7.962, 3.567], [8.75, 6.864, 0.947], [7.039, 5.506, 4.49], [4.501, 5.184, 8.002], [10.05, 8.672, 6.325], [5.007, 7.681, 8.104], [0.962, 0.32, 1.475], [0.402, 5.394, 0.794], [8.302, 3.243, 4.834], [7.255, 0.353, 5.822], [4.508, 0.004, 6.027], [5.191, 7.069, 2.911], [6.253, 3.345, 10.075], [2.593, 8.716, 2.859], [9.395, 2.06, 1.315], [2.398, 7.861, 8.005], [0.108, 1.684, 3.533], [2.246, 0.367, 4.419], [0.64, 2.925, 7.391], [1.989, 5.372, 6.781], [1.015, 7.913, 0.739], [5.783, 6.093, 0.175]]}}, "structure_relaxed_by_dft": {"cubic_cell_side_angstrom": 10.342, "positions_angstrom": {"Al": [[8.09, 2.016, 6.184], [4.043, 5.715, 3.199], [1.4, 9.971, 3.066], [0.781, 1.957, 0.791], [0.286, 3.375, 3.1], [2.068, 4.687, 0.828], [7.757, 2.797, 0.741], [1.372, 8.899, 6.874], [2.439, 4.312, 5.462], [10.238, 6.792, 10.182], [3.55, 8.602, 9.124], [8.768, 4.985, 4.75], [8.227, 8.309, 1.845], [3.634, 4.025, 9.048], [6.539, 7.195, 4.496], [2.496, 7.616, 1.525], [0.89, 4.622, 7.937], [0.571, 9.438, 10.263], [5.419, 7.481, 1.19], [5.568, 4.433, 0.97], [8.979, 5.136, 1.374], [3.342, 0.855, 9.602], [5.796, 1.745, 9.441], [8.374, 4.478, 8.554], [0.77, 1.427, 8.289], [8.402, 10.147, 9.651], [9.471, 0.542, 2.361], [5.754, 6.18, 8.745]], "Hf": [[6.571, 3.591, 3.689], [3.556, 6.769, 6.654], [6.097, 9.522, 7.219], [4.649, 1.868, 6.569], [8.891, 7.317, 7.404], [6.125, 0.353, 1.833], [3.805, 9.227, 4.486], [8.633, 9.496, 4.915], [1.049, 1.7, 5.425]], "O": [[10.128, 9.463, 3.45], [6.222, 1.23, 7.792], [1.799, 1.9, 9.696], [10.058, 8.152, 9.005], [4.459, 10.033, 8.614], [4.941, 4.333, 2.702], [7.312, 1.06, 10.275], [9.572, 1.006, 5.911], [7.621, 9.113, 8.476], [1.466, 3.258, 1.76], [3.846, 4.215, 0.423], [5.693, 2.801, 5.265], [9.887, 5.636, 8.538], [4.092, 2.357, 8.59], [4.952, 10.155, 3.212], [4.704, 1.042, 0.428], [8.753, 4.021, 10.201], [10.005, 0.494, 9.274], [1.075, 3.694, 4.624], [3.878, 7.931, 0.436], [7.884, 0.095, 3.002], [2.712, 5.952, 2.056], [9.366, 5.942, 6.027], [1.55, 0.344, 7.11], [9.137, 9.543, 0.867], [7.414, 8.08, 6.036], [6.605, 8.751, 1.15], [5.01, 7.744, 5.391], [7.317, 4.479, 1.784], [8.151, 3.128, 7.53], [7.383, 5.947, 8.208], [6.698, 2.222, 2.205], [2.934, 2.72, 5.992], [2.271, 9.763, 9.728], [2.421, 8.165, 5.621], [3.59, 5.483, 4.862], [1.984, 4.585, 9.297], [9.53, 4.764, 3.091], [7.855, 7.947, 3.554], [8.734, 6.861, 0.937], [7.036, 5.492, 4.485], [4.491, 5.167, 7.993], [10.032, 8.663, 6.316], [4.991, 7.664, 8.097], [0.961, 0.317, 1.469], [0.402, 5.389, 0.795], [8.308, 3.228, 4.814], [7.237, 0.346, 5.798], [4.507, 0.006, 6.008], [5.178, 7.064, 2.912], [6.243, 3.339, 10.057], [2.586, 8.7, 2.858], [9.387, 2.072, 1.324], [2.386, 7.838, 8.006], [0.117, 1.66, 3.53], [2.245, 0.358, 4.424], [0.632, 2.933, 7.387], [1.978, 5.367, 6.771], [1.013, 7.902, 0.735], [5.77, 6.085, 0.181]]}}, "run_times": ["melt and quench on the learned potential PET-MAD-S 1.6 (with VASP's single points, to correct its pressure), 6 runs (97 to 102 atoms): 4,713 to 5,600 s each on 4 vCPUs (AMD EPYC, Intel Xeon).", "r²SCAN+rVV10 relaxation in VASP, 6 runs (97 to 102 atoms): 201 to 597 s each on 16 vCPUs (AMD EPYC, Intel Xeon).", "r²SCAN response to a field in VASP, 4 runs (97 to 102 atoms): 505 to 819 s each on 16 vCPUs (AMD EPYC, Intel Xeon).", "r²SCAN+rVV10 force constants in VASP, 4 runs (97 to 102 atoms): 558 to 640 s each on 16 vCPUs (AMD EPYC, Intel Xeon).", "r²SCAN+rVV10 elastic constants in VASP, 6 runs (97 to 102 atoms): 595 to 1,045 s each on 16 vCPUs (AMD EPYC, Intel Xeon).", "HSE06 levels in VASP, 4 runs (97 to 102 atoms): 104 to 175 s each on 16 vCPUs (AMD EPYC).", "r²SCAN optical spectrum in VASP, 4 runs (97 to 102 atoms): 304 to 731 s each on 16 vCPUs (AMD EPYC, Intel Xeon)."]}